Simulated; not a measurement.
{"step": "H2O* + O* → 2 OH*", "face": "IrAl(110)", "about": "Part of a network of reactions for the thermal atomic layer deposition of IrAl on itself. The slab was cut from the crystal at rev-vdW-DF2's lattice (a = 3.006 Å), and is 6.5 Å thick, with its lowest 50% of atoms held and Al and Ir outermost. In rev-vdW-DF2 it had the lowest surface energy, by only 1 to 3%, of 8 endings of 5 low-index faces that aren't polar, each in its smallest cell, at chemical potentials midway between those of the film's equilibria with its two neighbouring solids. In rev-vdW-DF2's tests of this slab with Cl, CO and an adatom, a finer k-mesh than the energies' moved an energy of adsorption by up to 0.04 eV (2.2%), a wider cell (where the site was the same) by 0.02 eV (1.0%), and more held layers by 0.08 eV (4.1%), where the percentages are of those energies' mean size.", "method": "Plane-wave PAW DFT in our DFT code. rev-vdW-DF2 made the structures and vibrations, from starts that learned potentials proposed, and r²SCAN+rVV10, optB88-vdW and RPBE are single points on those structures. optB88-vdW is close kin to rev-vdW-DF2, so their agreement shows little, and RPBE has no dispersion, so it binds large fragments too weakly. A star marks what is adsorbed. Each fragment is alone in its cell on a clean face, where a film that grows is crowded and rough. Energies are electronic, with no zero-point energy unless they say so. The slab is Al32Ir32, with its lowest 32 atoms held, in a cell of 1.02 nm² by 22.5 Å, with a dipole correction. Its k-mesh is 2×2 shifted for structures and 3×3 for energies, which are extrapolated from a Gaussian smearing of 0.2 eV. Each energy had a search for lower electronic states. rev-vdW-DF2's also tested for a magnet, and the other methods have spin only where it found one. Wavenumbers are with the slab held still, so by the reduced mass the stretch of a bond to one of its atoms is too low, by up to about half where that atom is much the lighter. Reactants and products are each at their lowest found, and apart, from runs that aren't among those timed here. Atoms count as bonded within 1.22 times the sum of their covalent radii plus 0.1 Å, and hollows of different stacking aren't told apart.", "search": "The learned potential PET-MAD began 18 scans and 40 guesses with the bonds half made, and refined the lowest, which it also tried at 24 other places. Another learned potential climbed from 32 copies of the lowest tops. DFT tried 3 of the lowest paths, and a lower one may exist. Moves between sites and conformers are taken to be faster than the step. One calculator jumped between all these structures, which is the likely cause of any warning on its trajectory's energy.", "known_errors": ["Against 15 barriers of small molecules on Ru, Rh, Ir and NiAl, derived from measurements (three are those of functionals that match molecular beams, one of them RPBE), the mean absolute error was 0.41 eV (46% of the mean size) in rev-vdW-DF2, 0.50 (55%) in r²SCAN+rVV10, 0.35 (39%) in optB88-vdW and 0.16 (18%) in RPBE. On average rev-vdW-DF2 put the 7 from the gas 0.56 eV (77%) too low, the 5 splittings on the surface 0.29 eV (31%) too low and the 3 recombinations 0.28 eV (22%) too high. In rev-vdW-DF2, 29 differences between them of over 0.2 eV (0.87 on average) were 58% off, and 86% had the right sign. So rev-vdW-DF2 missed our pass mark (0.2 eV and 25%, with differences under 50% off and 85% right in sign). RPBE met it. Trends between faces are barely tested. No measured case had a halogen, a precursor or a large ligand, or was on Mo or a silicide.", "A random 162 steps were searched again on PET-MAD alone, about three times as hard and from another seed. In rev-vdW-DF2 its top was over 0.1 eV lower (about 14% of a typical barrier) in 24, and that much higher in 11. Only 10 of the lower ones were converged saddles that lead to the products, and those were at most 0.5 eV lower.", "As a test of the program alone, VASP made r²SCAN+rVV10 single points on the same structures for 1099 steps of smaller fragments without spin. Its barriers differed from our DFT code's by a mean 0.004 eV (0.6% of their mean size), and by at most 0.03."], "outcome": "The top is a saddle that was converged on DFT's forces, with a negative curvature along its mode. DFT relaxations from its two sides gave the structures before and after it. Those could stop at 0.05 eV/Å, so either may be a shelf and no true minimum.", "top_above_the_reactants_eV": {"rev-vdW-DF2": 0.34, "r²SCAN+rVV10": 0.31, "optB88-vdW": 0.38, "RPBE": 0.43, "range": "0.12 eV, 33% of their mean size (0.07 eV without RPBE)"}, "reaction_energy_eV": {"rev-vdW-DF2": -0.2, "r²SCAN+rVV10": -0.3, "optB88-vdW": -0.16, "RPBE": 0.02, "range": "0.32 eV, 188% of their mean size (0.14 eV without RPBE)", "signs": "too near zero to tell"}, "rates": {"about": "By transition-state theory, at kT/h over the highest in free energy of the top and the two sides, with no tunnelling, diffusion or count of equivalent paths. Where two fragments meet, a constant is per site, and is to be multiplied by both coverages. The adsorbate's atoms vibrate harmonically on a rigid slab, with imaginary modes and those under 50 cm⁻¹ raised to that, which understates the entropy of what is loosely bound.", "°C": [200, 300, 400], "forward": {"rev-vdW-DF2_zero_point_change_to_the_top_eV": -0.05, "rev-vdW-DF2_prefactor_over_the_top_at_300_°C_per_s": "6.7e+11", "log10_rate_constant_per_s": {"rev-vdW-DF2": [8.7, 9.2, 9.6], "r²SCAN+rVV10": [9.1, 9.5, 9.8], "optB88-vdW": [8.3, 8.9, 9.3], "RPBE": [7.8, 8.5, 8.9], "range": [1.3, 1.0, 0.9], "range_without_RPBE": [0.8, 0.6, 0.5]}}, "backward": {"rev-vdW-DF2_zero_point_change_to_the_top_eV": -0.03, "rev-vdW-DF2_prefactor_over_the_top_at_300_°C_per_s": "2.9e+12", "log10_rate_constant_per_s": {"rev-vdW-DF2": [7.0, 8.0, 8.6], "r²SCAN+rVV10": [6.3, 7.4, 8.1], "optB88-vdW": [7.0, 8.0, 8.6], "RPBE": [8.5, 9.1, 9.6], "range": [2.2, 1.7, 1.5], "range_without_RPBE": [0.7, 0.6, 0.5]}}}, "in_rev-vdW-DF2": {"apart": {"H2O*": "O to 1 Al", "O*": "O to 2 Al and 1 Ir", "OH*": "O to 2 Al and 1 Ir"}, "along_the_path": {"before": {"eV_against_the_top_on_the_structures_mesh": -0.04, "parting_O1–H3_Å": 1.01, "forming_H3–O4_Å": 1.78, "bonded": "O to 1 Al; O to 1 Al and 2 Ir"}, "top": {"eV_against_the_top_on_the_structures_mesh": 0.0, "parting_O1–H3_Å": 1.09, "forming_H3–O4_Å": 1.41, "bonded": "O to 1 Al; O to 1 Al and 1 Ir"}, "after": {"eV_against_the_top_on_the_structures_mesh": -0.25, "parting_O1–H3_Å": 1.61, "forming_H3–O4_Å": 1.01, "bonded": "O to 1 Al; O to 1 Al and 1 Ir"}}, "at_the_top": {"bonds_to_the_slab_Å": {"O1–Al(s)": [1.93], "O4–Al(s)": [1.78], "O4–Ir(s)": [2.14]}, "own_bonds_Å": {"O1–H2": 0.98, "O1–H3": 1.09}, "bader_charge_e": -1.38, "bader_charges_e": {"O1": -1.29, "H2": 0.57, "H3": 0.62, "O4": -1.28}, "work_function_eV": {"clean": 5.22, "with_it": 4.98}, "d_band_centre_of_the_bonded_atoms_when_clean_eV": -1.69, "largest_move_of_a_slab_atom_Å": 0.21, "wavenumbers_cm-1": "114i 133 176 361 386 502 526 731 1010 1479 1806 3633", "structure_Å": "O1 0.00 0.00 2.06; H2 -0.67 0.55 2.50; H3 0.90 0.59 1.93; O4 1.93 1.25 1.22; Al(s) -0.39 -0.32 0.19; Al(s) 1.21 2.34 0.01; Ir(s) 2.39 -0.24 -0.25"}}, "run_times": ["a search for a fragment's poses with the learned potential PET-MAD (67 atoms): 109 s on 16 vCPUs (Intel Xeon).", "a search for a step's saddles with the learned potential PET-MAD (68 atoms): 885 s on 16 vCPUs (Intel Xeon).", "rev-vdW-DF2 search for a saddle and its ends in our DFT code, with the learned potential PET-MAD choosing the steps (68 atoms): 952 s on 16 vCPUs (Intel Xeon).", "rev-vdW-DF2 relaxation of a slab in our DFT code (64 atoms): 18 s on 16 vCPUs (AMD EPYC).", "rev-vdW-DF2 single point on a slab in our DFT code, with a search for lower electronic states, 3 runs (64 to 68 atoms): 18 to 325 s each on 16 vCPUs (AMD EPYC, Intel Xeon).", "r²SCAN+rVV10 single point on a slab in our DFT code, with a search for lower electronic states, 2 runs (64 to 68 atoms): 67 to 131 s each on 16 vCPUs (AMD EPYC, Intel Xeon).", "optB88-vdW single point on a slab in our DFT code, with a search for lower electronic states, 2 runs (64 to 68 atoms): 24 to 39 s each on 16 vCPUs (AMD EPYC).", "RPBE single point on a slab in our DFT code, with a search for lower electronic states, 2 runs (64 to 68 atoms): 18 to 28 s each on 16 vCPUs (AMD EPYC).", "searches for saddles and their ends with a learned potential, and not DFT (68 atoms): 49 s on one shared H100.", "rev-vdW-DF2 force constants of an adsorbate by finite differences in our DFT code (68 atoms): 427 s on 16 vCPUs (Intel Xeon)."]}